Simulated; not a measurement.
{"formula": "WTeSe", "space_group": "P-3m1", "property": "phonon spectrum", "method": {"name": "harmonic phonons by finite displacements in r²SCAN+rVV10", "program": "The DFT code for the forces and phonopy 4.13 for the interpolation, with our own scripts for the force constants and sums", "known_error": "In our tests of r²SCAN on insulators without moments, the highest optical frequency at Γ, without any longitudinal shift, was typically 1.3% from the measured one (91 crystals) and the entropy at 298 K 1.2% (62), with nine in ten within about 6 and 4%, but one soft polar mode was 30% too low."}, "notes": ["The force constants are from frozen waves at 4 distinct wavevectors, on a superlattice that is at least 6 Å across.", "The LO–TO splitting is from Born charges and ε∞ found by perturbation theory with r²SCAN.", "The sums over the modes are given whether or not the crystal survives to each temperature, and leave out anharmonicity and thermal expansion.", "An instability between the calculated wavevectors could be missed, as could a weak one to a uniform strain.", "The Debye temperature is that of a Debye spectrum with the same mean frequency, and can lie far from the usual one, which rests on the sound waves.", "The dispersion's lines are in the reciprocal axes of the conventional cell, and run from Γ up to the wave that doubles the primitive cell. A point with * is interpolated, which is least sure for the lowest branches, and can make a real mode imaginary. At ζ = 0 the longitudinal modes have their shift for that direction. On a superlattice under 10 Å across, a low mode with * can be off by half or more, as one was in our test of HfVGe.", "The values leave out spin–orbit coupling.", "The remaining notes are on the crystal's structure and ground state.", "Without spin–orbit coupling, a narrow gap in r²SCAN+rVV10 of a compound of Sb, Te, Hg or Tl can be too wide as well as too narrow.", "With spin–orbit coupling a gap in r²SCAN+rVV10 is usually too narrow, so it needn't be nearer the real one than the gap without."], "caution": "Some of these results are doubtful; see the notes after them.", "values": {"has_imaginary_modes": null, "highest_frequency_cm-1": 298, "optical_frequencies_at_gamma_cm-1": [15, 15, 15, 15, 22, 22, 24, 25, 36, 124, 124, 125, 125, 169, 169, 170, 170, 182, 184, 202, 202, 202, 202, 237, 237, 238, 238, 249, 250, 251, 252, 297, 298], "frequencies_at_zone_boundary_cm-1": {"A": [7, 7, 9, 9, 13, 14, 20, 20, 20, 20, 31, 34, 124, 124, 125, 125, 169, 169, 170, 170, 182, 184, 202, 202, 202, 202, 237, 237, 238, 238, 249, 251, 251, 252, 297, 298], "M": [75, 77, 79, 80, 92, 94, 111, 114, 114, 117, 127, 128, 144, 145, 164, 167, 183, 184, 185, 185, 201, 201, 202, 203, 214, 214, 217, 217, 224, 224, 228, 228, 242, 243, 256, 256], "L": [75, 77, 79, 80, 92, 94, 112, 112, 116, 116, 127, 128, 144, 145, 164, 167, 183, 184, 185, 185, 201, 201, 202, 203, 214, 214, 217, 217, 224, 224, 228, 228, 242, 243, 256, 256]}, "dispersion_cm-1": {"(ζ, 0, 0)": {"ζ = 0": [0, 0, 0, 15, 15, 15, 15, 22, 22, 24, 25, 36, 124, 124, 125, 125, 169, 169, 170, 170, 182, 184, 202, 202, 202, 205, 237, 237, 237, 238, 249, 250, 251, 252, 297, 298], "ζ = 1/4*": [55, 58, 64, 66, 69, 70, 71, 71, 76, 77, 94, 95, 134, 135, 156, 157, 169, 170, 176, 177, 191, 192, 202, 202, 216, 217, 220, 220, 233, 233, 235, 236, 257, 259, 271, 271], "ζ = 1/2": [75, 77, 79, 80, 92, 94, 111, 114, 114, 117, 127, 128, 144, 145, 164, 167, 183, 184, 185, 185, 201, 201, 202, 203, 214, 214, 217, 217, 224, 224, 228, 228, 242, 243, 256, 256]}, "(ζ, ζ, 0)": {"ζ = 0": [0, 0, 0, 15, 15, 15, 15, 22, 22, 24, 25, 36, 124, 124, 125, 125, 169, 169, 170, 170, 182, 184, 202, 202, 202, 205, 237, 237, 237, 238, 249, 250, 251, 252, 297, 298], "ζ = 1/3*": [73, 73, 109, 110, 116, 116, 118, 118, 126, 126, 130, 130, 157, 157, 166, 166, 169, 169, 195, 195, 196, 197, 200, 200, 204, 204, 217, 217, 220, 220, 228, 229, 236, 236, 257, 257], "ζ = 1/2": [75, 77, 79, 80, 92, 94, 111, 114, 114, 117, 127, 128, 144, 145, 164, 167, 183, 184, 185, 185, 201, 201, 202, 203, 214, 214, 217, 217, 224, 224, 228, 228, 242, 243, 256, 256]}, "(0, 0, ζ)": {"ζ = 0": [0, 0, 0, 15, 15, 15, 15, 22, 22, 24, 25, 36, 124, 124, 125, 125, 169, 169, 170, 170, 182, 184, 202, 202, 202, 202, 237, 237, 237, 237, 249, 251, 251, 252, 297, 298], "ζ = 1/4*": [4, 4, 7, 12, 12, 18, 18, 19, 21, 21, 29, 35, 124, 124, 125, 125, 169, 169, 170, 170, 182, 184, 202, 202, 202, 202, 237, 237, 237, 237, 249, 251, 251, 252, 297, 298], "ζ = 1/2": [7, 7, 9, 9, 13, 14, 20, 20, 20, 20, 31, 34, 124, 124, 125, 125, 169, 169, 170, 170, 182, 184, 202, 202, 202, 202, 237, 237, 238, 238, 249, 251, 251, 252, 297, 298]}}, "density_of_states": {"bin_width_cm-1": 20, "percent_of_modes": [0, 2, 3, 9, 8, 9, 5, 5, 11, 8, 17, 12, 9, 1, 1]}, "mean_frequency_cm-1": 166, "mean_frequency_by_element_cm-1": {"W": 154, "Te": 151, "Se": 192}, "debye_temperature_of_the_mean_frequency_K": 318, "widest_gap_cm-1": 0, "zero_point_energy_meV_per_atom": 30.8, "vibrational_free_energy_meV_per_atom": {"50 K": 30, "100 K": 26, "200 K": 7, "298 K": -23, "600 K": -158, "1000 K": -397}, "vibrational_entropy_J_per_K_mol_atoms": {"50 K": 3.6, "100 K": 11.5, "200 K": 24.8, "298 K": 33.9, "600 K": 50.8, "1000 K": 63.4}, "isochoric_heat_capacity_J_per_K_mol_atoms": {"50 K": 7.0, "100 K": 15.8, "200 K": 21.9, "298 K": 23.5, "600 K": 24.6, "1000 K": 24.8}, "isochoric_specific_heat_at_298_K_J_per_g_K": 0.181, "mean_on_site_force_constant_N_per_m": {"W": 316, "Te": 191, "Se": 187}, "rms_displacement_along_one_axis_at_298_K_Å": null, "rms_displacement_along_one_axis_at_0_K_Å": null, "rms_displacement_by_axis_at_298_K_Å": null}, "structure": {"cell": {"a": 3.412, "c": 27.419}, "sites": [["W", "2d", "1/3", "2/3", 0.1181], ["W", "2d", "1/3", "2/3", 0.632], ["Te", "2d", "1/3", "2/3", 0.3005], ["Te", "2d", "1/3", "2/3", 0.4355], ["Se", "2d", "1/3", "2/3", 0.8225], ["Se", "2d", "1/3", "2/3", 0.9412]], "relaxed_in": "r²SCAN+rVV10", "starting_structure": "a calculated one from the Alexandria database"}, "ground_state": {"method": "r²SCAN+rVV10", "program": "dft", "energy_above_hull_meV_per_atom": 50, "magnetic_order": "none"}, "notes_on_the_results": {"notes": ["The optical frequencies at Γ are without the shift of the longitudinal modes, which takes none above the highest.", "The zone's boundary is listed only where a wave doubles the cell. The softest mode there has 50% of its kinetic energy on Te and 43% on W, and moves the atoms mostly perpendicular to c.", "The spectrum has no gap wider than 6 cm⁻¹.", "A mode at Γ or on the zone's boundary is too soft, beside the calculation's noise, to be sure of its frequency or that it's real, so the displacements are unsettled and may be far off, and the sums at 50 to 200 K are less sure than the rest.", "The remaining notes are on the crystal's structure and ground state.", "Another structure of this formula, one from Alexandria in space group C2/m, lies 34 meV per atom below the crystal."]}, "run_times": {"this_property": ["r²SCAN+rVV10 single point, 43 runs: from 9 s (12 atoms, 288 k-points) to 4.0 min (24 atoms, 144 k-points) on 16 vCPUs, summing to 58 min.", "r²SCAN DFPT permittivity and Born charges with their ground state (12 atoms, 144 k-points, further k-points of its own for the field's response): 57 s on 16 vCPUs (Intel Xeon).", "phonopy, phonon spectrum and thermal properties from given force constants (12 atoms): 3 s on 4 vCPUs (AMD EPYC).", "phonopy, phonon density of states from given force constants (12 atoms): 2 s on 4 vCPUs (AMD EPYC).", "phonopy, phonon dispersion from given force constants (12 atoms): 2 s on 4 vCPUs (AMD EPYC).", "Together these used 16 vCPU-hours."]}}